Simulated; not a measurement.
{"formula": "RbK4AuP2", "space_group": "P6_3/mmc", "property": "Mössbauer parameters", "of": {"nucleus": "197Au"}, "method": {"name": "r²SCAN+rVV10", "program": "dft", "known_error": "Those of linear gold(I) were 11 to 38% too small, and those of square-planar gold(III) up to 1.9 mm/s off, most of all where the measured one is near zero."}, "notes": ["Spin–orbit coupling is left out, which can move the gradients at and beside Au. In our tests it moved some heavy elements' by next to nothing, and Bi's in Bi₂Se₃ by over half.", "The line was fitted to shifts from −1.47 to +2.45 mm/s, so one outside that range may be further off."], "caution": "The crystal's structure or ground state is in some doubt; see the notes after the results.", "structure": {"cell": {"a": 5.661, "c": 18.643}, "sites": [["Rb", "2c", "1/3", "2/3", 0.25], ["K", "4e", 0, 0, 0.1443], ["K", "4f", "1/3", "2/3", 0.0485], ["Au", "2d", "1/3", "2/3", 0.75], ["P", "4f", "1/3", "2/3", 0.6217]], "relaxed_in": "r²SCAN+rVV10", "starting_structure": "a calculated one, made by putting other elements into a structure from the Materials Project or the Crystallography Open Database and relaxing it with the learned potential PET-OMat"}, "values": {"sites": {"Au": {"isomer_shift_mm_per_s": null, "quadrupole_splitting_mm_per_s": -6.9, "Vzz_1e21_V_per_m2": -65.1, "asymmetry": 0, "Vzz_axis": "along c (towards a neighbouring P)"}}}, "ground_state": {"method": "r²SCAN+rVV10", "program": "dft", "energy_above_hull_meV_per_atom": 0, "magnetic_order": "none"}, "notes_on_the_results": {"notes": ["The parameters are for atoms at rest. Velocities are for the γ ray of 77.3 keV. The splitting has the sign of eQVzz, for the ground level's tabulated quadrupole moment Q of +547 mb (Stone, IAEA, INDC(NDS)-0833, 2021).", "At Au the isomer shift comes out as +4.85 mm/s.", "By Löwdin's projections in the DFT code, Au's d orbitals hold 9.71 electrons, and dxy + dx²−y² − (dxz + dyz)/2 − dz² is +0.21, with z along the axis of Vzz. These counts move charge from anions to cations, so they compare only between sites with like neighbours, and to about 0.03 electron. A positive imbalance makes Vzz more positive, but uneven p orbitals, which aren't counted, often outweigh it.", "The isomer shift is against a source in Pt, from the density at the nucleus by a straight line that is fitted to the measured shifts of 12 sites. It misses those by nearly a fifth of their range, so the shift isn't given as a value.", "The remaining notes are on the crystal's structure and ground state.", "At its size, the gap in r²SCAN+rVV10 is typically 20 to 40% too narrow, by our tests, and can be under half the real one."]}, "run_times": {"this_property": ["r²SCAN+rVV10 single point with electric field gradients (16 atoms, 98 k-points): 28 s on 4 vCPUs (Intel Xeon).", "r²SCAN+rVV10 single point (16 atoms, 98 k-points): 50 s on 4 vCPUs (Intel Xeon).", "Together these used 5.2 vCPU-minutes."]}}